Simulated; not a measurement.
{"formula": "RbSnS3", "space_group": "P-1", "property": "band gap", "method": {"name": "HSE06, without phonons or spin–orbit coupling, but for the values that name the coupling", "program": "dft", "known_error": "In our tests on 150 semiconductors to which it gave 1 to 4 eV, HSE06 missed the measured gap by 0.3 eV on average, and was up to about 1 eV too narrow in ionic ones."}, "notes": ["HSE06's band edges were sought on its k-mesh, at points where the ground state's bands lie at or near their edges, and where its own levels pointed to a narrower gap. So a place that symmetry doesn't fix is usually taken from those bands, and is only rough.", "The change that spin–orbit coupling makes to the gap is from HSE06 made self-consistent with it.", "Coordinates of k are in the reciprocal axes of the conventional cell."], "structure": {"cell": {"a": 6.694, "b": 6.616, "c": 7.761, "alpha": 94.58, "beta": 115.9, "gamma": 109.68}, "sites": [["Rb", "2i", 0.2385, 0.1875, 0.3652], ["Sn", "2i", 0.2249, 0.5227, 0.9247], ["S", "2i", 0.1723, 0.6212, 0.6077], ["S", "2i", 0.2358, 0.6933, 0.2195], ["S", "2i", 0.3266, 0.205, 0.9451]], "relaxed_in": "r²SCAN+rVV10", "starting_structure": "a calculated one, made by putting other elements into a structure from the Materials Project or the Crystallography Open Database and relaxing it with the learned potential PET-OMat"}, "values": {"band_gap_eV": 2.51, "gap_type": "indirect", "valence_top_at": "zone-boundary point k = (0.5, −0.5, 0)", "conduction_bottom_at": "zone-boundary point k = (0, 0.5, 0)", "least_direct_gap_eV": 2.76, "least_direct_gap_at": "near k = (0.08, −0.04, 0.06)", "band_gap_with_spin_orbit_eV": 2.51, "least_direct_gap_with_spin_orbit_eV": 2.76}, "ground_state": {"method": "r²SCAN+rVV10", "program": "dft", "energy_above_hull_meV_per_atom": 9, "band_gap_eV": 1.81, "band_gap_with_spin_orbit_eV": 1.81, "magnetic_order": "none"}, "run_times": {"this_property": ["HSE06 single point with band energies, 2 runs (10 atoms): 12 s (18 k-points, bands at 3 k-points) and 21 s (36 k-points, bands at 7 k-points) on 16 vCPUs.", "HSE06+SOC single point with band energies (10 atoms, 18 k-points, bands at 3 k-points): 69 s on 16 vCPUs (Intel Xeon).", "Together these used 27 vCPU-minutes."]}}